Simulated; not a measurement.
{"formula": "Ca4Si2O7F2", "space_group": "P2_1/c", "property": "Bader charges", "method": {"name": "r²SCAN, with Bader's analysis of the density", "program": "our DFT code", "known_error": "In our tests on over 100 crystals, our DFT code's and VASP's mean charges of an element differed by 0.01 e in the median, and by about 0.3 e at most, in perchlorates, where our DFT code's match a calculation with all the electrons."}, "notes": ["Sites are numbered by element in the order of the structure's list, and are given only where an element's atoms differ by 0.05 e or more.", "A Bader charge is not an oxidation state: in a salt it's usually smaller, and in an alloy it also counts how the atoms share the space.", "Our own script averages the atoms' charges, and gives any maximum of the density on a bond between two like atoms of a non-metal or metalloid to those atoms.", "The remaining notes are on the crystal's structure and ground state.", "The gap in r²SCAN is typically 20 to 30% too narrow, by our tests."], "structure": {"cell": {"a": 7.524, "b": 10.527, "c": 10.88, "beta": 109.5}, "sites": [["Ca", "4e", 0.0296, 0.0847, 0.3159], ["Ca", "4e", 0.1639, 0.6326, 0.586], ["Ca", "4e", 0.3298, 0.1351, 0.9239], ["Ca", "4e", 0.4703, 0.5964, 0.2007], ["Si", "4e", 0.227, 0.194, 0.6326], ["Si", "4e", 0.3477, 0.6918, 0.8778], ["O", "4e", 0.0887, 0.2358, 0.4904], ["O", "4e", 0.2184, 0.0467, 0.67], ["O", "4e", 0.2291, 0.2187, 0.2559], ["O", "4e", 0.2209, 0.7195, 0.2599], ["O", "4e", 0.3024, 0.5447, 0.8374], ["O", "4e", 0.3612, 0.7324, 0.0242], ["O", "4e", 0.4363, 0.2292, 0.6209], ["F", "4e", 0.0748, -0.0005, 0.8968], ["F", "4e", 0.4274, 0.505, 0.6003]], "relaxed_in": "r²SCAN", "starting_structure": "a measured one from the Crystallography Open Database"}, "values": {"mean_charges_e": {"Ca": 1.65, "Si": 3.31, "O": -1.64, "F": -0.85}, "charges_of_unlike_sites_e": {"O1": -1.63, "O2": -1.64, "O3": -1.63, "O4": -1.62, "O5": -1.64, "O6": -1.63, "O7": -1.71}, "mean_basin_volumes_Å3": {"Ca": 12.0, "Si": 2.9, "O": 17.2, "F": 14.6}}, "ground_state": {"method": "r²SCAN", "program": "our DFT code", "energy_above_hull_meV_per_atom": 0, "magnetic_order": "none"}, "run_times": {"this_property": ["Our DFT code, r²SCAN single point with Bader charges (60 atoms, 48 k-points): 50 s on 16 vCPUs (AMD EPYC)."]}}